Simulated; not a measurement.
{"formula": "BaGa2GeS6", "space_group": "P1", "property": "second-order optical susceptibility", "method": {"name": "r²SCAN perturbation theory to third order, for the electrons at low frequency with the ions held", "program": "The DFT code, with our own scripts for the figures over directions", "known_error": "In our tests on 17 crystals with gaps over 1.5 eV in r²SCAN, a main entry was typically 15% from the one measured with infrared light and at worst 3 times it, in NaNO₂, and small entries were far rougher."}, "notes": ["The response has local fields but no excitons, and keeps r²SCAN's own gap, which is about 3.3 eV on its k-mesh, though a mesh can miss the band edges.", "d is half of χ⁽²⁾, in Voigt's notation with x along a and y in the plane of a and b. Symmetry, and Kleinman's at low frequency, gives the entries that aren't listed, and all change sign in the inverted crystal.", "A powder's d is Kurtz and Perry's root mean square over orientations, which ignores phase matching. The largest d is a size, without its sign.", "Miller's ratio is the powder's d over the cube of the mean linear susceptibility.", "The remaining notes are on the crystal's structure and ground state.", "The gap in r²SCAN is typically 20 to 30% too narrow, by our tests."], "values": {"powder_d_pm_per_V": 12.9, "largest_d_with_pump_and_harmonic_polarised_alike_pm_per_V": 19.8, "light_polarised_for_that_d": "at θ = 82° from z and φ = 119° from x", "d_pm_per_V": {"d11": -14.8, "d23": 11.0, "d22": -9.87, "d16": -8.13, "d12": 7.88, "d33": -6.41, "d31": 4.89, "d32": -4.05, "d14": 3.82, "d13": 3.68}, "refractive_indices_for_light_polarised": {"at θ = 44° from z and φ = −122° from x": 2.269, "at θ = 84° from z and φ = 142° from x": 2.286, "at θ = 46° from z and φ = 46° from x": 2.342}, "miller_ratio_pm_per_V": 0.164}, "structure": {"cell": {"a": 6.245, "b": 6.287, "c": 6.389, "alpha": 99.55, "beta": 102.36, "gamma": 99.21}, "sites": [["Ba", "1a", 0, 0, 0], ["Ga", "1a", 0.2026, 0.4759, 0.5876], ["Ga", "1a", 0.4652, 0.6126, 0.174], ["Ge", "1a", 0.6181, 0.1887, 0.4479], ["S", "1a", 0.1296, 0.5603, 0.2535], ["S", "1a", 0.2946, 0.1356, 0.5388], ["S", "1a", 0.4277, 0.7439, 0.8619], ["S", "1a", 0.5659, 0.2763, 0.1216], ["S", "1a", 0.748, 0.8777, 0.4159], ["S", "1a", 0.8837, 0.4138, 0.7164]], "relaxed_in": "r²SCAN", "starting_structure": "a calculated one from the Materials Project"}, "ground_state": {"method": "r²SCAN", "program": "dft", "energy_above_hull_meV_per_atom": 0, "magnetic_order": "none"}, "run_times": {"this_property": ["r²SCAN DFPT Raman tensors and χ⁽²⁾ with their ground state (10 atoms, 3×3×3 k-mesh, 100-point k-mesh for the density and further k-points of its own for the field's response): 3.3 min on 16 vCPUs (AMD EPYC 9R45)."]}}